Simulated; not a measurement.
{"formula": "Ti3SiC2", "space_group": "P6_3/mmc", "property": "Raman spectrum", "method": {"name": "harmonic modes at Γ, from force constants by perturbation theory in r²SCAN", "program": "The DFT code, with our own scripts for the modes and their symmetries", "known_error": "In our tests on 8 metals, half of 23 measured Raman lines were met within 2.1%, but three were 13 to 15% off."}, "notes": ["The lines' areas aren't calculated.", "The k-points can move a metal's low modes far: in our tests a denser mesh raised one by half in one metal, and made a large imaginary one real in another."], "caution": "Some of these results are doubtful; see the notes after them.", "structure": {"cell": {"a": 3.067, "c": 17.68}, "sites": [["Ti", "2a", 0, 0, 0], ["Ti", "4f", "1/3", "2/3", 0.1349], ["Si", "2b", 0, 0, 0.25], ["C", "4f", "1/3", "2/3", 0.5725]], "relaxed_in": "r²SCAN", "starting_structure": "a measured one from the Crystallography Open Database"}, "values": {"lines_allowed_by_symmetry": 7, "strongest_line_cm-1": null, "strongest_line_percent_of_area": null, "strongest_line_efficiency_1e-9_per_cm_per_sr": null, "total_efficiency_1e-9_per_cm_per_sr": null, "lines": [{"frequency_cm-1": 132, "symmetry": "E2g", "kinetic_energy_and_motion": "Ti 49%, Si 47%"}, {"frequency_cm-1": 192, "symmetry": "E1g", "kinetic_energy_and_motion": "Ti 93%"}, {"frequency_cm-1": 226, "symmetry": "E2g", "kinetic_energy_and_motion": "Si 53%, Ti 44%"}, {"frequency_cm-1": 282, "symmetry": "A1g", "kinetic_energy_and_motion": "Ti 94%"}, {"frequency_cm-1": 618, "symmetry": "E1g", "kinetic_energy_and_motion": "C 93%; stretches Ti–C"}, {"frequency_cm-1": 620, "symmetry": "E2g", "kinetic_energy_and_motion": "C 93%; stretches Ti–C"}, {"frequency_cm-1": 684, "symmetry": "A1g", "kinetic_energy_and_motion": "C 94%; stretches Ti–C"}], "optical_modes_by_where_symmetry_allows_them": {"Raman": "2A1g + 2E1g + 3E2g", "infrared": "3A2u + 3E1u", "neither Raman nor infrared": "3B1g + 3B2u + 3E2u"}}, "measured": ["The measured highest Raman-active phonon that isn't an LO mode is 673 cm⁻¹, at 300 K, by Raman scattering, on a single grain of a polycrystal (Spanier et al., Physical Review B, 2005).", "A measured frequency includes anharmonicity, which a harmonic one leaves out, and a mode that the measurement doesn't see can lie higher."], "ground_state": {"method": "r²SCAN", "program": "dft", "energy_above_hull_meV_per_atom": 0, "magnetic_order": "none"}, "notes_on_the_results": {"notes": ["In r²SCAN the crystal has no gap, so any laser would be in resonance.", "A separate calculation of its harmonic spectrum, by frozen waves, found no imaginary mode at its own wavevectors."]}, "run_times": {"this_property": ["r²SCAN DFPT Γ-point phonons with their ground state (12 atoms, 768 k-points): 3.1 min on 16 vCPUs (AMD EPYC)."]}}